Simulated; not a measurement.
{"formula": "Cs2NaZrBr6", "space_group": "Fm-3m", "property": "effective masses", "method": {"name": "r²SCAN+rVV10 without spin–orbit coupling or phonons, as the bare bands' conductivity masses, averaged over each edge's carriers at 300 K", "program": "The DFT code and BoltzTraP2 26.3.1"}, "notes": ["The distance to the next band is the least at one k-point, among the states within 0.1 eV of the edge.", "The masses are averaged over magnetic domains.", "The moments are held in their order, which a real crystal may have lost at 300 K. Another order, even of nearly the same energy, can halve or double a heavy mass.", "The remaining notes are on the crystal's structure and ground state.", "Without a U, the gap in r²SCAN+rVV10 of a compound with moments on an open d shell can be several times too narrow.", "r²SCAN+rVV10 can choose the wrong magnetic order, or give one to a crystal that really has none."], "caution": "Some of these results are doubtful; see the notes after them.", "structure": {"cell": {"a": 11.066}, "sites": [["Cs", "8c", 0.25, 0.25, 0.25], ["Na", "4a", 0, 0, 0], ["Zr", "4b", 0.5, 0.5, 0.5], ["Br", "24e", 0.2567, 0, 0]], "relaxed_in": "r²SCAN+rVV10", "starting_structure": "a calculated one from the Alexandria database"}, "values": {"electron_mass_mₑ": 3.3, "electron_density_of_states_mass_mₑ": 5.9, "effective_density_of_conduction_states_at_300_K_per_cm3": 3.6e+20, "distance_to_the_next_conduction_band_of_its_spin_eV": 0.0, "hole_mass_mₑ": 6.2, "hole_density_of_states_mass_mₑ": 5.2, "effective_density_of_valence_states_at_300_K_per_cm3": 3e+20, "distance_to_the_next_valence_band_of_its_spin_eV": "over 3"}, "ground_state": {"method": "r²SCAN+rVV10", "program": "dft", "energy_above_hull_meV_per_atom": 31, "magnetic_order": "antiferromagnetic"}, "notes_on_the_results": {"notes": ["Holes: 6.20 mₑ in all directions. Their density-of-states mass, with all bands and valleys, is 5.20 mₑ. At the edge's own wavevector, the next band of its spin lies 3.39 eV lower. Among the states within 0.1 eV of the edge, that vertical distance falls to about 3.09 eV.", "The gap of these bands, 0.47 eV, is well under HSE06's, 1.44, so their edges may be other states than the real ones, or have other shapes.", "The magnetic cell is twice as large as the crystal's primitive cell. That folds the bands, so the next band can be the same one, brought from another wavevector.", "The remaining notes are on the crystal's structure and ground state.", "A distortion to a lower symmetry strains the crystal by up to 1.0% and shifts atoms by up to 0.02 Å, which is averaged out in the structure that is given."], "on_the_method": {"known_error": "We have no test on magnets or on bands as narrow as its electrons' and holes', whose masses depend strongly on the functional, and whose real carriers often hop as small polarons."}}, "run_times": {"this_property": ["r²SCAN+rVV10 single point with band energies, 6 runs (20 atoms, 64 k-points, spin-polarised): from 31 s (bands at 1 k-point) to 3.6 min (bands at 320 k-points) on 16 vCPUs (Intel Xeon), summing to 10 min.", "BoltzTraP2, band interpolation and Boltzmann transport (20 atoms, 10 bands, 441 irreducible k-points): 5 s on 4 vCPUs (AMD EPYC).", "Together these used 2.7 vCPU-hours."]}}